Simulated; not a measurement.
{"formula": "La3IrAl3Ge2", "space_group": "P-62m", "property": "relaxed structure and formation energy", "method": {"name": "r²SCAN", "program": "dft", "known_error": "On alloys and other crystals with few anions or none in our tests, it missed measured formation enthalpies by 0.05 eV per atom and volumes by 1.5% on average. Its competing phases and elements may have used any of our builds. Put on one zero, their energies agreed within 0.13 meV per atom in nine of ten, but about one magnetic run in fifty ended in another state."}, "notes": ["A learned potential took the relaxation's first steps, and DFT finished it. No distortion of lower symmetry was looked for, except any that an order of spins or orbitals brings, so the crystal may be unstable against one.", "The values with spin–orbit coupling rest on a further run, with no atom moved. All the others leave it out.", "The hull is built from a list of measured and predicted phases of these elements, in the same method. Most of those were relaxed by a learned potential and then loosely by DFT, which in a few left the potential's cell as it was.", "In our tests the cohesive energies of 22 transition metals missed by 0.4 eV per atom on average, and a compound carries its elements' errors in proportion.", "The states at the Fermi level are averaged over about 0.1 eV.", "The formation energy is relative to double hcp La, fcc Ir, fcc Al and diamond Ge.", "Our list of phases has no other structure of this formula, so none was compared."], "structure": {"cell": {"a": 7.327, "c": 4.368}, "sites": [["La", "3f", 0.4112, 0, 0], ["Ir", "1a", 0, 0, 0], ["Al", "3g", 0.7841, 0, 0.5], ["Ge", "2d", "1/3", "2/3", 0.5]], "relaxed_in": "r²SCAN", "before_relaxation": {"source": "a calculated one from the Alexandria database", "space_group": "P-62m", "cell": {"a": 7.33, "c": 4.372}, "sites": [["La", "3f", 0.4102, 0, 0], ["Ir", "1a", 0, 0, 0], ["Al", "3g", 0.7813, 0, 0.5], ["Ge", "2d", "1/3", "2/3", 0.5]]}}, "values": {"formation_energy_eV_per_atom": -0.872, "energy_above_hull_meV_per_atom": 50, "cohesive_energy_eV_per_atom": 5.03, "band_gap_eV": 0.0, "states_at_fermi_level_per_eV_per_atom": 0.27, "unenhanced_sommerfeld_coefficient_mJ_per_K2_per_mol_of_atoms": 0.64, "density_g_per_cm3": 6.83, "volume_Å3_per_atom": 22.57, "magnetic_order": "none", "formation_energy_with_spin_orbit_eV_per_atom": -0.872, "band_gap_with_spin_orbit_eV": 0.0, "states_at_fermi_level_with_spin_orbit_per_eV_per_atom": 0.27, "dimensions_of_bonding": 3, "is_polar": false, "nearest_neighbours_Å": {"Ir–Al": 2.7, "Al–Ge": 2.97, "La–Ir": 3.01}, "neighbours": {"La": "1 Ir at 3.01 Å, 4 Ge at 3.11 Å, 6 Al (4 at 3.40 and 2 at 3.50 Å) and 4 La at 3.83 Å", "Ir": "6 Al at 2.70 Å and 3 La at 3.01 Å", "Al": "2 Ir at 2.70 Å, 2 Al at 2.74 Å, 2 Ge at 2.97 Å and 6 La (4 at 3.40 and 2 at 3.50 Å)", "Ge": "3 Al at 2.97 Å and 6 La at 3.11 Å"}, "lowest_mixture_of_other_formulas": [{"formula": "La2Ir3Al9", "space_group": "Cmcm", "share_of_atoms": 0.518, "formation_energy_eV_per_atom": -0.887, "structure_is_from": "the Materials Project"}, {"formula": "La4Ge3", "space_group": "I-43d", "share_of_atoms": 0.259, "formation_energy_eV_per_atom": -0.974, "structure_is_by_analogy": true}, {"formula": "LaGe", "space_group": "Cmcm", "share_of_atoms": 0.222, "formation_energy_eV_per_atom": -0.942, "structure_is_from": "the Materials Project"}], "energy_above_that_mixture_meV_per_atom": 50}, "notes_on_the_results": {"notes": ["No lower state came from starting with parallel spins."]}, "run_times": {"relaxation_and_ground_state": ["The learned potential PET-MAD, first guess at the structure, which DFT may not use (9 atoms): 15 s on 4 vCPUs (AMD EPYC).", "r²SCAN single point, 5 runs (9 atoms): from 9 s (200 k-points, light settings) to 19 s (200 k-points, spin-polarised, light settings) on 4 vCPUs (AMD EPYC), summing to 73 s.", "r²SCAN relaxation (9 atoms, 225 k-points, 5 steps): 20 s on 4 vCPUs (AMD EPYC).", "r²SCAN single point with band energies (9 atoms, 243 k-points, bands at 116 k-points): 14 s on 16 vCPUs (AMD EPYC).", "r²SCAN single point with density of states (9 atoms, 112 k-points, 896-point k-mesh for the density of states): 19 s on 4 vCPUs (AMD EPYC).", "r²SCAN+SOC single point with density of states (9 atoms, 112 k-points, 896-point k-mesh for the density of states): 22 s on 16 vCPUs (AMD EPYC).", "Together these used 18 vCPU-minutes."]}}